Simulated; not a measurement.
{"formula": "Ag2SeF6", "space_group": "C2/m", "property": "Bader charges", "method": {"name": "r²SCAN, with Bader's analysis of the density", "program": "our DFT code", "known_error": "In our tests on over 100 crystals, our DFT code's and VASP's mean charges of an element differed by 0.01 e in the median, and by about 0.3 e at most, in perchlorates, where our DFT code's match a calculation with all the electrons."}, "notes": ["A Bader charge is not an oxidation state: in a salt it's usually smaller, and in an alloy it also counts how the atoms share the space.", "Our own script averages the atoms' charges, and gives any maximum of the density on a bond between two like atoms of a non-metal or metalloid to those atoms.", "The remaining notes are on the crystal's structure and ground state.", "r²SCAN puts Cu's and Ag's filled d levels too high, so such a compound's gap is typically 1 to 2 eV too narrow, and can close."], "structure": {"cell": {"a": 6.747, "b": 7.323, "c": 5.803, "beta": 113.77}, "sites": [["Ag", "4i", 0.3525, 0, 0.6293], ["Se", "2a", 0, 0, 0], ["F", "4i", 0.2938, 0, 0.0199], ["F", "8j", 0.0867, 0.1786, 0.2724]], "relaxed_in": "r²SCAN", "starting_structure": "a calculated one from the Alexandria database"}, "values": {"mean_charges_e": {"Ag": 0.82, "Se": 2.33, "F": -0.66}, "mean_basin_volumes_Å3": {"Ag": 19.0, "Se": 9.6, "F": 13.9}}, "ground_state": {"method": "r²SCAN", "program": "our DFT code", "energy_above_hull_meV_per_atom": 56, "magnetic_order": "none"}, "run_times": {"this_property": ["Our DFT code, r²SCAN single point with Bader charges (9 atoms, 324 k-points): 16 s on 4 vCPUs (AMD EPYC)."]}}